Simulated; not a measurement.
{"material": "an amorphous solid of 71.0% B₂O₃, 20.0% BaO, 9.0% Al₂O₃ by moles", "nominal_atomic_percent": {"Al": 4.09, "B": 32.27, "Ba": 4.55, "O": 59.09}, "how_its_cells_were_made": "The learned potential PET-MAD-S 1.6 cooled 6 melts of about 99 atoms (starting temperature 2700 to 3200 K) at 73 to 88 K/ps, with its pressure corrected to DFT's, to 45% of their starting temperature, and then to 300 K in a few ps. VASP, in r²SCAN+rVV10 without spin, then relaxed each glass's atoms and volume at 0 K. Springs kept the hot anions from pairing. So fast a quench leaves more disorder than a real glass has, and the composition may really crystallise or unmix.", "cell": "Number 4 of 6. One cell's values scatter about the glass's.", "atoms_in_the_cell": {"Al": 4, "B": 32, "Ba": 4, "O": 58}, "structure": {"method": "A learned potential's quench, last relaxed in r²SCAN+rVV10 by our DFT code.", "cubic_cell_side_angstrom": 10.805, "positions_angstrom": {"Al": [[4.27, 1.25, 6.43], [8.48, 3.15, 4.25], [8.38, 4.99, 10.56], [6.44, 3.53, 1.77]], "B": [[0.05, 1.16, 8.29], [3.19, 9.35, 2.72], [9.7, 6.14, 4.28], [3.05, 1.49, 3.86], [4.0, 3.63, 3.13], [1.19, 5.89, 7.38], [5.16, 2.25, 10.42], [3.51, 7.91, 3.92], [5.76, 9.77, 6.69], [3.19, 5.54, 4.35], [8.67, 10.62, 1.92], [10.53, 3.43, 0.64], [1.83, 0.39, 2.27], [4.82, 8.02, 8.04], [10.64, 1.04, 1.14], [1.88, 2.5, 7.31], [2.06, 7.3, 10.55], [3.71, 7.01, 6.12], [1.5, 10.35, 9.09], [6.05, 3.45, 6.38], [7.92, 5.19, 5.84], [10.57, 4.37, 2.8], [7.57, 9.28, 0.26], [1.35, 8.14, 8.33], [5.25, 9.18, 10.11], [8.12, 6.23, 8.13], [0.22, 3.91, 6.47], [8.87, 7.59, 9.98], [9.46, 2.02, 6.4], [5.03, 3.84, 8.57], [3.71, 0.35, 10.23], [2.97, 5.34, 9.11]], "Ba": [[4.79, 6.54, 1.12], [6.02, 0.41, 3.44], [9.01, 9.53, 5.73], [10.77, 8.06, 2.08]], "O": [[5.86, 2.23, 0.75], [4.83, 10.38, 10.51], [9.98, 3.31, 3.37], [3.4, 6.54, 3.46], [9.31, 0.77, 1.15], [3.99, 7.1, 7.46], [4.09, 4.59, 9.24], [3.89, 1.68, 10.32], [2.5, 10.62, 9.92], [9.6, 7.43, 4.46], [6.56, 10.01, 5.64], [3.19, 5.8, 5.7], [2.3, 8.74, 3.56], [0.36, 2.2, 0.72], [7.23, 2.79, 3.12], [7.19, 4.01, 5.75], [6.44, 8.64, 10.56], [5.62, 2.27, 5.93], [0.72, 0.05, 1.56], [3.02, 10.51, 2.04], [0.2, 4.42, 1.51], [7.81, 5.21, 8.91], [0.96, 2.16, 8.32], [8.73, 1.71, 5.32], [3.93, 8.03, 5.27], [7.47, 10.16, 1.27], [7.98, 6.18, 6.74], [8.96, 10.15, 3.1], [7.09, 4.88, 0.91], [4.83, 10.62, 7.21], [5.64, 2.84, 9.25], [9.16, 6.59, 0.02], [1.81, 1.3, 3.27], [1.11, 7.8, 9.65], [10.68, 5.61, 3.46], [3.97, 2.26, 3.14], [3.14, 2.12, 7.4], [4.39, 8.7, 2.92], [1.19, 7.26, 7.31], [4.93, 4.29, 2.42], [1.99, 5.13, 8.18], [5.89, 8.54, 7.4], [3.46, 0.82, 4.93], [1.36, 3.19, 6.23], [2.81, 6.19, 10.17], [3.08, 4.24, 3.94], [2.27, 7.78, 0.94], [5.44, 4.21, 7.33], [9.79, 3.35, 6.57], [1.65, 9.43, 8.04], [0.23, 0.11, 9.15], [8.78, 8.87, 10.57], [8.71, 5.18, 4.7], [0.26, 5.27, 6.6], [8.62, 7.45, 8.62], [4.49, 8.32, 9.35], [9.85, 1.06, 7.34], [9.53, 3.68, 10.6]]}}, "density": {"method": "The volume that VASP's r²SCAN+rVV10 gave after the learned potential's quench.", "known_error": "It was 4% from the measured density (root mean square) in 45 oxide glasses and dense films.", "g_per_cm3": 2.54}, "thermal_conductivity": {"method": "Calculated by the harmonic theory of Allen and Feldman, in r²SCAN+rVV10 without spin, by our plane-wave PAW DFT code. That relaxed the cell's atoms again at its volume, to 0.003 eV/Å, and found its force constants by perturbation theory, at 500 eV and Γ. They were interpolated to 4×4×4 wavevectors, with the long-ranged forces of the Born charges. A mode's diffusivity sums its couplings to the others by the heat flux, and we gave that sum's delta function a Gaussian's standard deviation of 2 meV, which is four spacings of the lower half of the modes. The modes have Bose–Einstein statistics, and the structure is frozen at every temperature. Anharmonicity, the long free paths of sound waves, any electrons' heat and a film's interfaces are left out.", "known_error": "It usually reads low, and it failed its check on films. For about 55 bulk oxide glasses at room temperature, it gave a median 0.8 of the measured value, and 0.65 to 1.1 for eight in ten. About a quarter of those were measured as diffusivities, which we multiplied by our own heat capacities. For 19 oxide and nitride films the median was 0.8 too, but that range was 0.5 to 1.6, and it predicted the changes between one laboratory's films no better than assuming none. In–Zn and In–Ga–Zn oxides read 0.45 to 0.75, and no oxide of Hf or Zr could be checked. Other temperatures are nearly unchecked, and the cold values can be much lower still, as Si₃N₄'s was at 100 K.", "cautions": ["Some of these results are doubtful; see the notes after them."], "at_300_k_w_per_m_k": 0.517, "along_x_y_and_z_at_300_k_w_per_m_k": [0.454, 0.597, 0.5], "by_temperature_w_per_m_k": {"100 K": 0.261, "150 K": 0.339, "200 K": 0.407, "250 K": 0.466, "300 K": 0.517, "400 K": 0.601, "500 K": 0.665, "600 K": 0.712}, "notes_on_the_results": {"cautions": ["In this cell, some interpolated modes away from Γ are imaginary, and are left out."]}}, "dielectric_response": {"method": "Perturbation theory in r²SCAN+rVV10 by our DFT code, on a shifted 2×2×2 mesh, with the ions' part from the harmonic modes at Γ. One soft mode can dominate that part in a cell.", "known_error": "These weren't themselves checked against measurements. In 356 oxide cells both constants were a median 2% above those of a method in VASP, whose static constant erred by about 25% against measured oxides. That one was 1.6 to 1.8 times too high for five of nine films with much La or Zr, and only 0.4 to 0.6 of the four highest measured constants, those of Nb₂O₅, SrTa₂O₆, LaLuO₃ and a bismuth borate.", "electronic_dielectric_constant": 2.35, "static_dielectric_constant": 5.42, "mean_born_charges_e": {"Al": 2.65, "B": 2.18, "Ba": 2.6, "O": -1.57}}, "run_times": ["r²SCAN+rVV10 relaxation, perturbation theory with a field and Allen–Feldman sums in our DFT code (98 atoms): 396 s on 16 vCPUs (AMD EPYC)."]}